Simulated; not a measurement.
{"material": "amorphous Si₅₀Al₂₉B₂₁ oxide", "nominal_atomic_percent": {"Al": 10.55, "B": 7.64, "O": 63.64, "Si": 18.18}, "how_its_cells_were_made": "The learned potential PET-MAD-S 1.6 cooled 6 melts of about 99 atoms (starting temperature 4200 to 4500 K) at 110 to 120 K/ps, with its pressure corrected to DFT's, to 45% of their starting temperature, and then to 300 K in a few ps. VASP, in r²SCAN+rVV10 without spin, then relaxed each glass's atoms and volume at 0 K. Springs kept the hot anions from pairing. So fast a quench leaves more disorder than a real glass has, and the composition may really crystallise or unmix.", "cell": "Number 5 of 6. One cell's values scatter about the glass's.", "atoms_in_the_cell": {"Al": 10, "B": 8, "O": 63, "Si": 18}, "structure": {"method": "A learned potential's quench, last relaxed in r²SCAN+rVV10 by our DFT code.", "cubic_cell_side_angstrom": 11.006, "positions_angstrom": {"Al": [[7.87, 10.83, 8.95], [8.95, 8.61, 2.43], [10.19, 8.59, 7.97], [10.58, 7.15, 3.96], [7.33, 10.51, 6.46], [2.44, 10.56, 5.9], [2.61, 1.12, 8.7], [4.96, 10.53, 7.64], [7.57, 1.32, 0.3], [1.96, 10.53, 0.38]], "B": [[4.96, 0.21, 4.86], [7.2, 8.28, 4.49], [9.68, 5.84, 1.61], [8.14, 4.04, 5.56], [7.27, 3.71, 9.86], [3.41, 1.47, 1.78], [8.02, 5.66, 10.91], [4.24, 6.1, 6.14]], "O": [[4.35, 2.73, 10.29], [4.44, 1.1, 8.41], [10.99, 2.87, 0.73], [7.15, 0.44, 1.7], [1.89, 3.47, 7.44], [0.41, 4.22, 9.5], [5.59, 0.14, 6.11], [9.29, 9.48, 9.25], [6.5, 9.87, 8.1], [3.33, 9.75, 7.31], [0.3, 10.3, 10.98], [0.25, 2.24, 5.53], [3.52, 7.8, 3.21], [9.71, 6.5, 5.25], [8.24, 0.57, 7.44], [10.88, 4.91, 6.94], [7.08, 6.17, 0.74], [0.92, 8.88, 8.21], [2.84, 9.19, 1.03], [3.18, 5.1, 3.41], [6.74, 7.15, 5.13], [0.97, 10.09, 5.22], [7.37, 9.41, 5.18], [1.9, 5.98, 8.23], [5.74, 0.58, 3.83], [4.73, 7.28, 1.0], [2.25, 0.97, 1.31], [9.05, 9.33, 0.91], [9.61, 6.97, 7.9], [2.16, 1.06, 6.92], [3.65, 10.92, 4.76], [2.72, 2.98, 5.02], [5.84, 5.89, 3.01], [4.91, 4.63, 0.99], [2.34, 3.97, 0.29], [3.18, 6.69, 5.52], [8.72, 2.8, 5.43], [5.21, 9.56, 2.22], [1.57, 1.93, 9.76], [3.95, 5.35, 9.75], [4.61, 0.91, 1.4], [9.78, 9.34, 6.47], [7.56, 3.01, 11.0], [1.19, 6.77, 3.82], [8.86, 0.48, 10.44], [7.67, 5.01, 9.75], [6.44, 0.8, 9.97], [8.34, 4.83, 6.67], [4.44, 6.36, 7.47], [7.37, 4.49, 4.53], [9.81, 7.01, 2.32], [9.33, 5.81, 0.29], [3.26, 7.93, 9.23], [7.48, 8.23, 3.16], [9.96, 2.25, 3.15], [6.45, 3.16, 8.86], [10.12, 8.93, 3.82], [9.61, 0.33, 4.8], [1.12, 3.6, 3.03], [2.57, 10.51, 9.57], [9.94, 4.72, 2.31], [5.08, 5.25, 5.5], [3.52, 2.58, 2.58]], "Si": [[2.41, 9.15, 8.63], [9.87, 1.93, 4.74], [9.58, 5.88, 6.72], [5.63, 6.02, 1.44], [2.76, 6.58, 3.95], [0.97, 4.68, 8.06], [4.03, 8.5, 1.84], [6.3, 5.71, 4.53], [9.76, 10.11, 10.73], [10.76, 3.33, 2.27], [1.07, 3.21, 10.59], [5.7, 0.09, 2.28], [10.38, 9.95, 5.13], [5.47, 1.99, 9.39], [3.39, 6.4, 8.68], [2.65, 3.58, 3.49], [3.88, 4.19, 10.86], [1.7, 2.5, 6.16]]}}, "density": {"method": "The volume that VASP's r²SCAN+rVV10 gave after the learned potential's quench.", "known_error": "It was 4% from the measured density (root mean square) in 45 oxide glasses and dense films.", "g_per_cm3": 2.33}, "thermal_conductivity": {"method": "Calculated by the harmonic theory of Allen and Feldman, in r²SCAN+rVV10 without spin, by our plane-wave PAW DFT code. That relaxed the cell's atoms again at its volume, to 0.003 eV/Å, and found its force constants by perturbation theory, at 500 eV and Γ. They were interpolated to 4×4×4 wavevectors, with the long-ranged forces of the Born charges. A mode's diffusivity sums its couplings to the others by the heat flux, and we gave that sum's delta function a Gaussian's standard deviation of 1.6 meV, which is four spacings of the lower half of the modes. The modes have Bose–Einstein statistics, and the structure is frozen at every temperature. Anharmonicity, the long free paths of sound waves, any electrons' heat and a film's interfaces are left out.", "known_error": "It usually reads low, and it failed its check on films. For about 55 bulk oxide glasses at room temperature, it gave a median 0.8 of the measured value, and 0.65 to 1.1 for eight in ten. About a quarter of those were measured as diffusivities, which we multiplied by our own heat capacities. For 19 oxide and nitride films the median was 0.8 too, but that range was 0.5 to 1.6, and it predicted the changes between one laboratory's films no better than assuming none. In–Zn and In–Ga–Zn oxides read 0.45 to 0.75, and no oxide of Hf or Zr could be checked. Other temperatures are nearly unchecked, and the cold values can be much lower still, as Si₃N₄'s was at 100 K.", "at_300_k_w_per_m_k": 0.826, "along_x_y_and_z_at_300_k_w_per_m_k": [0.702, 0.906, 0.87], "by_temperature_w_per_m_k": {"100 K": 0.401, "150 K": 0.562, "200 K": 0.677, "250 K": 0.762, "300 K": 0.826, "400 K": 0.915, "500 K": 0.971, "600 K": 1.01}}, "dielectric_response": {"method": "Perturbation theory in r²SCAN+rVV10 by our DFT code, on a shifted 2×2×2 mesh, with the ions' part from the harmonic modes at Γ. One soft mode can dominate that part in a cell.", "known_error": "These weren't themselves checked against measurements. In 356 oxide cells both constants were a median 2% above those of a method in VASP, whose static constant erred by about 25% against measured oxides. That one was 1.6 to 1.8 times too high for five of nine films with much La or Zr, and only 0.4 to 0.6 of the four highest measured constants, those of Nb₂O₅, SrTa₂O₆, LaLuO₃ and a bismuth borate.", "electronic_dielectric_constant": 2.28, "static_dielectric_constant": 4.58, "mean_born_charges_e": {"Al": 2.67, "B": 2.15, "O": -1.62, "Si": 3.24}}, "run_times": ["r²SCAN+rVV10 relaxation, perturbation theory with a field and Allen–Feldman sums in our DFT code (99 atoms): 365 s on 16 vCPUs (AMD EPYC)."]}